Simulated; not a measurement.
{"formula": "Cs3CoF5", "space_group": "I4/mcm", "property": "magnetic ground state among collinear orders", "method": {"name": "r²SCAN+U (U = 2.3 eV on Co)", "program": "dft", "known_error": "On oxides and halides with a U in our tests, it told rightly whether a magnet has a net moment or is an antiferromagnet in 158 of 184, missed measured ordered moments by 0.3 μB on average, and gave an order to 10 of 11 that really have none. Its competing phases and elements may have used any of our builds. Put on one zero, their energies agreed within 0.13 meV per atom in nine of ten, but about one magnetic run in fifty ended in another state."}, "notes": ["The moments are spins alone, and a site's is that within a sphere whose radius is about 0.4 of its atom's shortest bond.", "A label such as F2 counts that element's sites, in the structure's order.", "In our tests on five chlorides and bromides, the gap in r²SCAN with a U was up to 1.5 eV too narrow. We have tested no fluoride, whose gap may be several eV too narrow."], "caution": "Some of these results are doubtful; see the notes after them.", "structure": {"cell": {"a": 7.948, "c": 12.728}, "sites": [["Cs", "4a", 0, 0, 0.25], ["Cs", "8h", 0.1756, 0.6756, 0], ["Co", "4b", 0, 0.5, 0.25], ["F", "4c", 0, 0, 0], ["F", "16l", 0.1356, 0.6356, 0.3411]], "relaxed_in": "r²SCAN+U (U = 2.3 eV on Co)", "starting_structure": "a calculated one from the Alexandria database"}, "values": {"magnetic_order": "ferromagnetic", "kind_of_order_is_decided_in_this_method": false, "net_moment_μB_per_formula_unit": 3.0, "magnetisation_T": 0.17, "site_moments_μB": {"Co": 2.51, "F2": 0.05}}, "ground_state": {"method": "r²SCAN+U", "program": "dft", "energy_above_hull_meV_per_atom": 37}, "notes_on_the_results": {"notes": ["The lowest orders that were compared lie within 1 meV per magnetic atom of each other, so in this method the crystal would order only below about 10 K, if at all, unless other pairs of spins couple more strongly.", "The magnetic order is undecided, since the lowest states are too close to rank with confidence. One of them has opposed spins and no net moment, and the values are for another.", "This is the lowest state found from eight collinear starts. With the full k-points, and relaxed only where that promised a gain, the best other state, in which the share of Co–Co pairs that are opposed is all at 5.62 Å and all at 6.36 Å, lies within 0.1 meV per Co of it. The gap depends on the order: in r²SCAN+U and on the same k-points, another state, with opposed spins and no net moment, has a gap that is 0.10 eV wider.", "The electrons with a U may settle in several states, and this is the lowest that a search found in this cell."]}}